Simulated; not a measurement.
{"film": "amorphous In–Ga oxide (In:Ga = 1:2)", "defect": "an added water molecule", "series": "Water molecules in amorphous In–Ga oxide (In:Ga = 1:2), from site to site", "method": "Plane-wave PAW DFT in our DFT code, at the one k-point (¼, ¼, ¼) and at the film's own fixed lattice. r²SCAN found the structures, with the middle of a smooth cutoff at 330 eV in the searches and then at 540 eV. HSE06, DD-PBE0 and HISS are single points at those structures, at 510 eV. DD-PBE0 has 1/ε∞ = 0.284 of exact exchange, by the film's calculated ε∞, and HISS is a double range-separated hybrid. An even number of electrons was relaxed without spin, and then tested for a lower magnetic state in r²SCAN, but not in the hybrids. \"HSE06, relaxed\" is no single point, but has each structure converged again in HSE06. At each charge DFT relaxed starting structures about the site. Where a first round of those gave a form of the wanted sort, with an even number of electrons, a learned potential proposed more. The lowest form of that sort was taken, which needn't be the lowest in the cell. Where hops were searched, it then settled, step by step, into any lower minimum that it reaches with its charge kept, either over less than 0.2 eV or, if that minimum is no hop away, by a way no higher than its lowest hop. The film wasn't annealed about it. Only the neutral molecule was searched, whole or split into two hydroxyls. For those, each H in turn was also tried on every O within 6 Å of the chosen one, so they needn't be neighbours. The first starts lay within about 3.5 Å of the chosen O, and were followed wherever they relaxed to. No dispersion correction was added, which would lower a molecule's energy in the film. Its turning and rattling are treated as harmonic vibrations, which is crude in a wide void. A formation energy counts from the free molecule at rest. The edges are from a 2×2×2 mesh through Γ. Electrons that spread over more than a quarter of the atoms are the band's, and give no value. Atoms' charges and spins, lengths and harmonic wavenumbers are r²SCAN's, the last with all but the defect's own atoms held. A free energy adds the ideal gases, those atoms' modes and an O₂'s spin states, less the chosen O's three modes for each O of the film that those atoms include or replace, and no other change in the film's vibrations or edges. To see whether the glass itself had relaxed, each of r²SCAN's forms was undone and relaxed, which can miss a gain. A form one hop away wasn't, and may include one. It's the end of a hop that was recorded, and others may end lower. In, Ga and Zn count as bonded to O, F or N within 2.65, 2.35 and 2.5 Å, and to Cl within 0.35 more. Two anions are bonded within 2.1 Å, or 2.3 with Cl. A metal's count of O leaves out an added O₂. Its bond to O is broken or made if it passes that length by 0.15 Å on both sides. Coordinates are in Å from the middle of the defect's anions, or from the O that has most of a lone hole, as are a form's distances to the chosen site and to other forms. The film's change leaves out any atom that is added or taken out, with its bonds.", "film's_making": "The film is modelled by 8 cubic, periodic and stoichiometric cells of 180 atoms, with no surface and no hydrogen of their own. A learned potential cooled each from a melt, at 10 K/ps from 1,900 to 700 K, at no pressure. r²SCAN relaxed the cells to zero pressure, though a cube keeps a shear stress of about 1 GPa, and aged them: it put a vacancy (neutral, and +2) or a proton at each O, or a hydride beside each metal atom, relaxed, undid that and relaxed again, and kept any form that was over 0.04 eV lower with no O–O or metal–metal bond. A wider search can still find lower ones. A sputtered or ALD film isn't made so, and its structure may differ.", "known_errors": "At 30 sites of ten such defects in three compositions, r²SCAN's search was repeated with up to twice the starts and other random shakes. Of their 55 forms, 51 kept their energy within 0.05 eV. The other four differed by 0.3 to 0.5 eV (20 to 35% of r²SCAN's mean gap), two each way, so a search can miss a lower form. In cells four times as large, relaxed again in r²SCAN at the lower cutoff and with no new search, 55 formation energies moved by 0.13 eV, and 39 levels by 0.12 (root mean squares; both about 9% of that gap). Those of charged added O, of two holes and of two trapped electrons moved by up to 0.5. At the same structures, 16 r²SCAN levels differed in VASP by 0.04 eV, and 47 formation energies by 0.08 (root mean squares; 3 and 6% of that gap).", "lab_check": "No energy or level of this defect in an amorphous film was compared with a measurement, so those and their trends with composition are unchecked. In crystals, the enthalpies of making Zn(OH)₂, GaOOH and In(OH)₃ from their metals' oxides and water vapour were compared with measured ones, at 298 K and with r²SCAN's harmonic modes. HSE06's were 20% off (0.14 eV for each H₂O; a root mean square), within our bar of 0.2 eV, DD-PBE0's 19%, HISS's 18% and r²SCAN's 6%. HSE06's changes between metals were off by 97% of the measured changes (0.2 eV), which misses our bar of 50%, mostly as it binds GaOOH's water too weakly. The other hybrids' were about as far off, and r²SCAN's by 25%.", "cell": {"atoms": "In24 Ga48 O108", "side_Å": 13.11, "film's_density_g/cm³": 5.82}, "site": "cell 7, site 155, an O that was chosen beside its cell's widest void", "cell's_gap_eV": {"r²SCAN": 1.77, "HSE06": 2.87, "DD-PBE0": 3.91, "HISS": 3.87, "HSE06, relaxed": 2.91}, "charges": [{"charge": "0", "starting_structures": "179", "it_is": "two hydroxyls", "its_anions": [{"atom": "O", "its_metals_(and_how_many_O_each_has)": "Ga at 1.86 Å (5 O), Ga at 2.09 Å (5 O)", "Bader_charge_e": -1.3}, {"atom": "O", "its_metals_(and_how_many_O_each_has)": "Ga at 1.89 Å (5 O), Ga at 2.07 Å (5 O)", "Bader_charge_e": -1.31}], "hydrogen": [{"nearest_O_Å": 0.986, "next_O_Å": 1.73, "between_those_O_Å": 2.7, "nearest_O's_metals": "Ga at 1.89 Å (5 O), Ga at 2.07 Å (5 O)", "other_H_Å": 4.234, "Bader_charge_e": 0.62}, {"nearest_O_Å": 0.98, "next_O_Å": 1.76, "between_those_O_Å": 2.68, "nearest_O's_metals": "Ga at 1.86 Å (5 O), Ga at 2.09 Å (5 O)", "other_H_Å": 4.234, "Bader_charge_e": 0.63}], "from_the_chosen_site_Å": 3.92, "film's_change": {"furthest_move": "O by 0.68 Å", "move_over_0.5_Å": "1 O"}, "atoms_within_3.5_Å_xyz": "O -0.03 0.53 1.08; O 0.03 -0.53 -1.08; Ga -1.30 0.81 -0.25; Ga 1.33 -0.83 0.27; H 0.21 1.29 1.66; H -0.05 -1.31 -1.68; O -0.96 1.90 -1.71; O -2.76 -0.25 -0.55; O 0.87 -2.26 1.49; O 2.77 0.05 1.06; O 2.52 -1.70 -1.01; O -2.23 2.43 0.62; Ga -0.09 1.23 -3.22", "its_own_atoms'_wavenumbers_cm⁻¹": [3385, 3264, 1160, 1107, 811, 782, 578, 510, 430, 349, 234, 169], "formation_energy_eV": {"r²SCAN": -1.25, "HSE06": -0.91, "DD-PBE0": -0.93, "HISS": -0.98, "HSE06, relaxed": -0.91}, "to_add_for_a_free_energy_eV": {"against": "0.01 bar of H₂O", "100 °C": 0.85}, "lowest_form_of_the_other_sort": {"it_is": "a whole molecule", "its_anions": [{"atom": "O", "its_metals_(and_how_many_O_each_has)": "In at 2.29 Å (6 O)", "Bader_charge_e": -1.3}], "hydrogen": [{"nearest_O_Å": 0.994, "next_O_Å": 1.76, "between_those_O_Å": 2.72, "nearest_O's_metals": "In at 2.29 Å (6 O)", "other_H_Å": 1.59, "Bader_charge_e": 0.63}, {"nearest_O_Å": 1.067, "next_O_Å": 1.37, "between_those_O_Å": 2.42, "nearest_O's_metals": "In at 2.29 Å (6 O)", "other_H_Å": 1.59, "Bader_charge_e": 0.65}], "from_the_chosen_site_Å": 3.04, "film's_change": {"furthest_move": "O by 1.50 Å", "move_over_0.5_Å": "5 O and 1 Ga", "bonds_broken": "2 In–O and 3 Ga–O", "bonds_made": "3 Ga–O"}, "its_own_atoms'_wavenumbers_cm⁻¹": [3176, 1961, 1698, 1136, 900, 781, 459, 251, 224], "formation_energy_eV": {"r²SCAN": -0.45, "HSE06": -0.11, "DD-PBE0": -0.13, "HISS": -0.15}, "to_add_for_a_free_energy_eV": {"against": "0.01 bar of H₂O"}}}], "two_hydroxyls_over_the_whole_molecule_eV": {"r²SCAN": -0.81, "HSE06": -0.8, "DD-PBE0": -0.8, "HISS": -0.83}, "notes": ["In the form of the other sort, relaxing in HSE06 led to another structure, with a move of 0.6 Å, so that has no value.", "In the form of the other sort, the film doesn't go back once the defect is undone, but in r²SCAN stays 0.28 eV over where it began."], "note_on_the_runs": "A run of rough relaxations has up to four, with the time of all and the steps of the longest.", "run_times": ["rough r²SCAN relaxations of a search, in our DFT code, 49 runs (180 to 183 atoms): 216 to 3,622 s each on 4 vCPUs (AMD EPYC, Intel Xeon).", "relaxations with a learned potential, and not DFT (183 atoms): 7 s on one shared H100.", "r²SCAN relaxation and single point, in our DFT code, 3 runs (180 to 183 atoms): 199 to 388 s each on 8 vCPUs (AMD EPYC, Intel Xeon).", "single points in HSE06, DD-PBE0, HISS, with the search for lower states, in our DFT code, 2 runs (183 atoms): 50 to 61 s each on one H100.", "HSE06 relaxation and single point, in our DFT code, 2 runs (183 atoms): 31 to 46 s each on one H100.", "r²SCAN force constants by finite differences, in our DFT code, 3 runs (180 to 183 atoms): 246 to 1,838 s each on 8 vCPUs (AMD EPYC, Intel Xeon).", "the molecule H₂O in each method, with its modes, in our DFT code (3 atoms): 233 s on 8 vCPUs (AMD EPYC).", "rough r²SCAN relaxations of a search, in our DFT code (180 atoms): 8 s on one H200.", "r²SCAN relaxation and single point, in our DFT code (180 atoms): 14 s on one H200.", "single points in HSE06, DD-PBE0, HISS, with the search for lower states, in our DFT code (180 atoms): 48 s on one H200.", "HSE06 relaxation and single point, in our DFT code (180 atoms): 20 s on one H200.", "single points in r²SCAN, HSE06, DD-PBE0, HISS, with the search for lower states, in our DFT code (180 atoms): 136 s on one H200.", "single points in HSE06, with the search for lower states, in our DFT code (180 atoms): 41 s on one H200."]}